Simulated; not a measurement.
{"formula": "Be2Ge2AsP3", "space_group": "C2", "property": "shifts of the vibrations at Γ with pressure", "method": {"name": "harmonic modes at Γ, from force constants by perturbation theory in r²SCAN, in cells with 2% less and more volume, with the shape and atoms relaxed", "program": "The DFT code, with our own scripts for the modes and their slopes", "known_error": "In our tests on 14 insulators without moments, half of 62 measured slopes, all under 10 cm⁻¹ per GPa, were met within 0.4, and nine in ten within 1.1."}, "notes": ["A Grüneisen parameter is −d ln ν/d ln V, and a slope is that times the frequency over the bulk modulus, both at zero pressure and 0 K.", "In our tests, two codes' Grüneisen parameters differed by up to 0.15 for lines above 170 cm⁻¹, and mostly by up to 0.4 for those from 90 to 150, and none under 90 was compared. For a line near 90 cm⁻¹ that pressure softens fast, they were −5.9 and −4.4.", "Polar modes are taken at their transverse frequencies.", "The cell's angles change too, so the axes' changes needn't add up to the volume's."], "structure": {"cell": {"a": 11.739, "b": 5.235, "c": 5.241, "beta": 116.47}, "sites": [["Be", "4c", 0.1283, 0, 0.87], ["Ge", "4c", 0.1265, 0.513, 0.3815], ["As", "2a", 0, 0.2265, 0], ["P", "2b", 0, 0.7838, 0.5], ["P", "4c", 0.2499, 0.2571, 0.7739]], "relaxed_in": "r²SCAN", "starting_structure": "a calculated one from the Open Quantum Materials Database"}, "values": {"highest_mode_slope_cm-1_per_GPa": 11.1, "highest_mode_gruneisen_parameter": 1.64, "least_gruneisen_parameter_of_modes_from_50_cm-1": -0.5, "modes": [{"frequency_cm-1": 132, "symmetry": "B", "allowed_in": "Raman and infrared", "gruneisen_parameter": -0.5, "slope_cm-1_per_GPa": -0.7, "kinetic_energy_and_motion": "Ge 57%, As 21%, P 19%"}, {"frequency_cm-1": 133, "symmetry": "A", "allowed_in": "Raman and infrared", "gruneisen_parameter": -0.5, "slope_cm-1_per_GPa": -0.7, "kinetic_energy_and_motion": "Ge 59%, P 19%, As 19%"}, {"frequency_cm-1": 170, "symmetry": "B", "allowed_in": "Raman and infrared", "gruneisen_parameter": 0.24, "slope_cm-1_per_GPa": 0.5, "kinetic_energy_and_motion": "As 59%, Ge 29%"}, {"frequency_cm-1": 179, "symmetry": "A", "allowed_in": "Raman and infrared", "gruneisen_parameter": 0.19, "slope_cm-1_per_GPa": 0.4, "kinetic_energy_and_motion": "Ge 69%, P 17%"}, {"frequency_cm-1": 211, "symmetry": "B", "allowed_in": "Raman and infrared", "gruneisen_parameter": 0.1, "slope_cm-1_per_GPa": 0.2, "kinetic_energy_and_motion": "P 60%, Be 17%, Ge 17%"}, {"frequency_cm-1": 225, "symmetry": "A", "allowed_in": "Raman and infrared", "gruneisen_parameter": 0.1, "slope_cm-1_per_GPa": 0.2, "kinetic_energy_and_motion": "P 68%, Ge 16%"}, {"frequency_cm-1": 263, "symmetry": "A", "allowed_in": "Raman and infrared", "gruneisen_parameter": 1.03, "slope_cm-1_per_GPa": 3.1, "kinetic_energy_and_motion": "As 43%, Ge 43%"}, {"frequency_cm-1": 268, "symmetry": "B", "allowed_in": "Raman and infrared", "gruneisen_parameter": 1.12, "slope_cm-1_per_GPa": 3.4, "kinetic_energy_and_motion": "As 52%, Ge 33%"}, {"frequency_cm-1": 317, "symmetry": "B", "allowed_in": "Raman and infrared", "gruneisen_parameter": 1.05, "slope_cm-1_per_GPa": 3.8, "kinetic_energy_and_motion": "P 75%"}, {"frequency_cm-1": 337, "symmetry": "A", "allowed_in": "Raman and infrared", "gruneisen_parameter": 1.04, "slope_cm-1_per_GPa": 4.0, "kinetic_energy_and_motion": "P 76%, Ge 19%"}, {"frequency_cm-1": 339, "symmetry": "B", "allowed_in": "Raman and infrared", "gruneisen_parameter": 0.99, "slope_cm-1_per_GPa": 3.8, "kinetic_energy_and_motion": "P 52%, Ge 37%"}, {"frequency_cm-1": 363, "symmetry": "A", "allowed_in": "Raman and infrared", "gruneisen_parameter": 1.01, "slope_cm-1_per_GPa": 4.2, "kinetic_energy_and_motion": "P 68%, Ge 25%"}, {"frequency_cm-1": 373, "symmetry": "B", "allowed_in": "Raman and infrared", "gruneisen_parameter": 1.1, "slope_cm-1_per_GPa": 4.7, "kinetic_energy_and_motion": "P 91%"}, {"frequency_cm-1": 374, "symmetry": "A", "allowed_in": "Raman and infrared", "gruneisen_parameter": 1.23, "slope_cm-1_per_GPa": 5.3, "kinetic_energy_and_motion": "P 75%, Ge 24%"}, {"frequency_cm-1": 392, "symmetry": "B", "allowed_in": "Raman and infrared", "gruneisen_parameter": 1.17, "slope_cm-1_per_GPa": 5.2, "kinetic_energy_and_motion": "P 79%, Ge 20%"}, {"frequency_cm-1": 513, "symmetry": "A", "allowed_in": "Raman and infrared", "gruneisen_parameter": 1.62, "slope_cm-1_per_GPa": 9.5, "kinetic_energy_and_motion": "Be 92%; stretches Be–As and Be–P"}, {"frequency_cm-1": 515, "symmetry": "B", "allowed_in": "Raman and infrared", "gruneisen_parameter": 1.78, "slope_cm-1_per_GPa": 10.5, "kinetic_energy_and_motion": "Be 89%; stretches Be–P"}, {"frequency_cm-1": 557, "symmetry": "B", "allowed_in": "Raman and infrared", "gruneisen_parameter": 1.45, "slope_cm-1_per_GPa": 9.2, "kinetic_energy_and_motion": "Be 84%; stretches Be–P and Be–As"}, {"frequency_cm-1": 562, "symmetry": "A", "allowed_in": "Raman and infrared", "gruneisen_parameter": 1.64, "slope_cm-1_per_GPa": 10.5, "kinetic_energy_and_motion": "Be 83%, P 16%; stretches Be–P"}, {"frequency_cm-1": 583, "symmetry": "A", "allowed_in": "Raman and infrared", "gruneisen_parameter": 1.56, "slope_cm-1_per_GPa": 10.4, "kinetic_energy_and_motion": "Be 88%; stretches Be–P"}, {"frequency_cm-1": 594, "symmetry": "B", "allowed_in": "Raman and infrared", "gruneisen_parameter": 1.64, "slope_cm-1_per_GPa": 11.1, "kinetic_energy_and_motion": "Be 77%, P 22%; stretches Be–P"}], "bulk_modulus_GPa": 87, "percent_change_of_axes_for_1_percent_of_volume": {"a": 0.33, "b": 0.33, "c": 0.34}}, "ground_state": {"method": "r²SCAN", "program": "dft", "energy_above_hull_meV_per_atom": 4, "magnetic_order": "none"}, "notes_on_the_results": {"notes": ["A separate calculation of its harmonic spectrum, by frozen waves, found no imaginary mode at its own wavevectors.", "The remaining notes are on the crystal's structure and ground state.", "At its size, the gap in r²SCAN is typically 20 to 40% too narrow, by our tests, and can be under half the real one."]}, "run_times": {"this_property": ["r²SCAN relaxation in a fixed cell, 7 runs (8 atoms, 245 k-points): from 7 s (1 step) to 17 s (4 steps) on 16 vCPUs (AMD EPYC), summing to 88 s.", "r²SCAN DFPT Γ-point phonons with their ground state, 3 runs (8 atoms, 147 k-points): 14 to 25 s each on 16 vCPUs (AMD EPYC), summing to 55 s.", "Together these used 38 vCPU-minutes."]}}